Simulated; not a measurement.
{"formula": "SrAg2InF8", "space_group": "P-1", "property": "band gap", "method": {"name": "HSE06, without phonons or spin–orbit coupling", "program": "dft", "known_error": "We have no test on such magnets, and in our tests on 44 magnetic insulators of 3d metals HSE06 missed the measured gap by 0.7 eV on average."}, "notes": ["The least direct gap is taken within one spin.", "HSE06's band edges were sought on its k-mesh, at points where the ground state's bands lie at or near their edges, and where its own levels pointed to a narrower gap. So a place that symmetry doesn't fix is usually taken from those bands, and is only rough.", "HSE06 with spin–orbit coupling isn't set up here for magnets.", "Spin–orbit coupling, which is left out, may change this gap.", "Coordinates of k are in the reciprocal axes of the conventional cell.", "The remaining notes are on the crystal's structure and ground state.", "r²SCAN can choose the wrong magnetic order, or give one to a crystal that really has none."], "caution": "The crystal's structure or ground state is in some doubt; see the notes after the results.", "values": {"band_gap_eV": 0.41, "gap_type": "indirect", "valence_top_at": "near k = (0.35, −0.12, 0.31)", "conduction_bottom_at": "zone-boundary point k = (0, 0.5, −0.5)", "least_direct_gap_eV": 0.51, "least_direct_gap_at": "zone-boundary point k = (0, 0, 0.5)", "band_gap_with_spin_orbit_eV": null, "sizes_of_the_largest_moments_within_atomic_spheres_μB": {"Ag": 0.34}}, "structure": {"cell": {"a": 4.141, "b": 5.489, "c": 7.517, "alpha": 92.87, "beta": 89.76, "gamma": 93.33}, "sites": [["Ag", "2i", 0.488, 0.4968, 0.745], ["Sr", "1a", 0, 0, 0], ["In", "1b", 0, 0, 0.5], ["F", "2i", 0.05, 0.768, 0.2709], ["F", "2i", 0.0448, 0.7641, 0.7097], ["F", "2i", 0.4474, 0.2256, 0.5114], ["F", "2i", 0.5019, 0.2602, 0.0127]], "relaxed_in": "r²SCAN", "starting_structure": "a calculated one from the Alexandria database"}, "ground_state": {"method": "r²SCAN", "program": "dft", "energy_above_hull_meV_per_atom": 52, "band_gap_eV": 0.05, "magnetic_order": "ferromagnetic", "kind_of_order_is_decided_in_this_method": false}, "notes_on_the_results": {"notes": ["Both edges belong to the minority spin.", "The remaining notes are on the crystal's structure and ground state.", "The magnetic order is undecided, since the lowest states are too close to rank with confidence."]}, "run_times": {"this_property": ["HSE06 single point with band energies, 2 runs (12 atoms, 40 k-points, bands at 7 k-points, spin-polarised): 57 to 62 s each on 16 vCPUs (AMD EPYC).", "PBEsol+U single point, 2 runs (12 atoms, 18 k-points, spin-polarised): 7 s each on 4 vCPUs (AMD EPYC).", "PBEsol+U search for the lowest filling of the orbitals (12 atoms, 18 k-points, spin-polarised, light settings): 7 s on 4 vCPUs (AMD EPYC).", "HSE06 single point with band energies (12 atoms, 40 k-points, bands at 7 k-points, spin-polarised): 2.6 min on 16 vCPUs (AMD EPYC).", "Together these used 75 vCPU-minutes."]}}